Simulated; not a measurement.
{"step": "IrCl3* + SiH3* → IrCl2* + SiH3Cl*", "face": "Ir(111)", "about": "Part of a network of reactions for the thermal atomic layer deposition of Ir on itself. The slab was cut from the crystal at rev-vdW-DF2's lattice (a = 3.859 Å), and is 11.1 Å thick, with its lowest 67% of atoms held. In rev-vdW-DF2's tests of this slab with Cl, CO and an adatom, a finer k-mesh than the energies' moved an energy of adsorption by up to 0.02 eV (1.0%), a wider cell (where the site was the same) by 0.05 eV (2.3%), and more held layers by 0.06 eV (2.9%), where the percentages are of those energies' mean size.", "method": "Plane-wave PAW DFT in our DFT code. rev-vdW-DF2 made the structures and vibrations, from starts that learned potentials proposed, and r²SCAN+rVV10, optB88-vdW and RPBE are single points on those structures. optB88-vdW is close kin to rev-vdW-DF2, so their agreement shows little, and RPBE has no dispersion, so it binds large fragments too weakly. A star marks what is adsorbed. Each fragment is alone in its cell on a clean face, where a film that grows is crowded and rough. Energies are electronic, with no zero-point energy unless they say so. The slab is Ir96, with its lowest 64 atoms held, in a cell of 1.03 nm² by 27.5 Å, with a dipole correction. Its k-mesh is 2×2 shifted for structures and 3×3 shifted for energies, which are extrapolated from a Gaussian smearing of 0.2 eV. Each energy had a search for lower electronic states. rev-vdW-DF2's also tested for a magnet, and the other methods have spin only where it found one. Reactants and products are each at their lowest found, and apart, from runs that aren't among those timed here. For a metal complex that any cycle doses, a whole silane, H2, O2, O3 and N2O, that is only among the forms in which it lands from the gas.", "search": "The learned potential PET-MAD began 36 scans and 80 guesses with the bonds half made, and refined the lowest.", "known_errors": ["Against 9 binding energies of H, O and small molecules on Ru, Rh and Ir, derived from measurements, the mean absolute error was 0.33 eV (29% of the mean size) in rev-vdW-DF2, 0.49 (43%) in r²SCAN+rVV10, 0.33 (29%) in optB88-vdW and 0.29 (25%) in RPBE. In rev-vdW-DF2, all of them were too strong. RPBE's error is mostly that of NH₃ and two alkanes, which it binds too weakly or not at all. In rev-vdW-DF2, 7 differences between them of over 0.2 eV (0.61 on average) were 25% off, and 100% had the right sign. So rev-vdW-DF2 missed our pass mark (0.2 eV and 25%, with differences under 50% off and 85% right in sign). Trends between faces are barely tested. No measured case had a halogen, a precursor or a large ligand, or was on Mo or a compound.", "In all 26 whole reactions that were checked against tabulated enthalpies (of metal halides, carbonyls and RuO₄), all four methods put the way from the gaseous precursor to the film too far uphill, by a mean 1.6 to 1.9 eV a molecule (47% to 57% of the mean size). Their spread doesn't show this error, and how it's shared among the steps is unknown.", "A random 162 steps were searched again on PET-MAD alone, about three times as hard and from another seed. In rev-vdW-DF2 its top was over 0.1 eV lower (about 14% of a typical barrier) in 24, and that much higher in 11. Only 10 of the lower ones were converged saddles that lead to the products, and those were at most 0.5 eV lower.", "As a test of the program alone, VASP made r²SCAN+rVV10 single points on the same structures for 1099 steps of smaller fragments without spin. Its barriers differed from our DFT code's by a mean 0.004 eV (0.6% of their mean size), and by at most 0.03."], "outcome": "Its barrier is unknown, which doesn't show that the step is slow. The search with the potential found no path from these reactants to these products.", "reaction_energy_eV": {"rev-vdW-DF2": 0.59, "r²SCAN+rVV10": 0.71, "optB88-vdW": 0.52, "RPBE": 0.4, "range": "0.31 eV, 56% of their mean size (0.19 eV without RPBE)", "signs": "agree"}, "notes": ["SiH3Cl* is taken as it lands from the gas, with no full bond from its Si to the slab. A form with one may be much lower, and may be the one in which it lands on another face."], "notes_on_the_results": {"doubts": ["IrCl2* is 0.15 eV higher in rev-vdW-DF2 in the lowest pose found with no bond past the usual limit."]}, "run_times": ["a search for a fragment's poses with the learned potential PET-MAD (100 atoms): 907 s on 16 vCPUs (AMD EPYC).", "a search for a step's saddles with the learned potential PET-MAD (104 atoms): 913 s on 16 vCPUs (AMD EPYC)."]}